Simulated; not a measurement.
{"formula": "BeS", "space_group": "F-43m", "property": "band gap's change with temperature", "method": {"name": "the non-adiabatic theory of Allen, Heine and Cardona, with r²SCAN's electrons and harmonic phonons from displaced atoms in a supercell, and a learned potential's thermal expansion", "program": "VASP 6.6.1, with our DFT code for the Born charges, the electronic permittivity and the expansion's effect on the gap; UPET 0.3.1 for the learned potentials; phonopy 4.13.0 to test the phonons; and our own scripts for the force constants, the longest polar waves, Fröhlich's estimate and the expansion", "known_error": "In our tests on tetrahedral group IV, III–V and II–VI semiconductors, 12 slopes near 300 K were typically 12% off measurement, mostly too gentle, and 15 zero-point shifts 40% off (most against the values in Miglio et al., arXiv:2011.12765), mostly too large in size, but other crystals may err far more: in LiH the method missed nearly all of the gap's measured fall from 0 to 300 K."}, "notes": ["Each shift, and each change of the cell, is from the static crystal, whose atoms are at rest. A band edge's shift is positive upward in energy. The edges' wave vectors are the ground state's, and a real or warm crystal may order its valleys otherwise. Excitons, spin–orbit coupling and the phonons' anharmonicity are left out.", "The thermal expansion is by the quasi-harmonic approximation to first order, in the learned potential PET-OMAD, on a structure that the potential relaxed and DFT didn't. Its strains are put on the cell that is given, and DFT gives their effect on the gap.", "Such potentials' expansions are typically 10 to 20% off measurement, and sometimes far more.", "The phonons were calculated in one supercell, of 54 atoms and with one wave vector for its electrons, and interpolated to a mesh of 32×32×32, with a correction for longer polar waves.", "The interpolation has the atoms' dipoles but not their quadrupoles, which overstates the piezoelectric coupling to sound, and can steepen the gap's fall by a few hundredths of a meV/K.", "Fröhlich's binding, αħω, is what the field of the polar phonons alone would give a carrier at its band edge, and is only for comparison. Its mass is the square of the mean of √m over directions and over the edge's bands, a polar phonon's energy from the edge.", "The gap at 300 K is the ground state's gap plus the shift, so it has that gap's error.", "The remaining notes are on the crystal's structure and ground state.", "The gap in r²SCAN is typically 20 to 30% too narrow, by our tests."], "structure": {"cell": {"a": 4.869}, "sites": [["Be", "4a", 0, 0, 0], ["S", "4c", 0.25, 0.25, 0.25]], "relaxed_in": "r²SCAN", "starting_structure": "a measured one from the Crystallography Open Database"}, "values": {"slope_at_300_K_meV_per_K": -0.28, "zero_point_shift_meV": -185, "shift_at_300_K_meV": -228, "change_from_0_to_300_K_meV": -43, "band_gap_at_300_K_in_r²SCAN_eV": 3.36, "by_vibrations_at_a_fixed_lattice": {"slope_at_300_K_meV_per_K": -0.32, "zero_point_shift_meV": -208, "shift_at_300_K_meV": -255}, "by_thermal_expansion": {"slope_at_300_K_meV_per_K": 0.04, "zero_point_shift_meV": 22, "shift_at_300_K_meV": 27}, "valence_edge_at_a_fixed_lattice": {"at": "Γ", "slope_at_300_K_meV_per_K": 0.19, "zero_point_shift_meV": 111, "shift_at_300_K_meV": 140}, "conduction_edge_at_a_fixed_lattice": {"at": "X", "slope_at_300_K_meV_per_K": -0.13, "zero_point_shift_meV": -97, "shift_at_300_K_meV": -114}, "frohlich_coupling": {"hole": 0.7, "electron": 0.49}, "frohlich_binding_meV": {"hole": 58, "electron": 41}, "frohlich_mass_m_e": {"hole": 0.78, "electron": 0.39}, "mean_electronic_permittivity": 4.9, "mean_static_permittivity": 7.1, "mean_polar_phonon_meV": 83, "mean_phonon_meV": 50, "rms_displacement_along_one_axis_pm": {"Be": {"0 K": 6.6, "300 K": 8.6}, "S": {"0 K": 4.6, "300 K": 7.2}}, "volume_change_in_a_learned_potential_percent": {"0 K": 1.04, "300 K": 1.26}}, "measured": ["Measured: band gap 5.5 eV."], "ground_state": {"method": "r²SCAN", "program": "our DFT code", "energy_above_hull_meV_per_atom": 0, "band_gap_eV": 3.59, "magnetic_order": "none"}, "notes_on_the_results": {"notes": ["A second learned potential, PET-MAD, gives its own expansion, likewise of a structure that it relaxed, which moves the gap by +22 meV at 0 K and +27 meV at 300 K, with a slope of +0.039 meV/K.", "Halving that mesh moves the shifts at 0 and 300 K by 4 and 0 meV, and the slope by 0.02 meV/K.", "In VASP's runs for the vibrations, the gap between the wave vectors of the ground state's edges is 3.60 eV before any shift."]}, "run_times": {"this_property": ["Our DFT code, r²SCAN single point, 8 runs (2 atoms): from 1 s (7×7×7 k-mesh) to 2 s (11×11×11 k-mesh) on 4 vCPUs (AMD EPYC), summing to 11 s.", "Our DFT code, r²SCAN DFPT permittivity and Born charges with their ground state (2 atoms, 7×7×7 k-mesh, 8×8×8 k-mesh for the field's response in a reduced basis): 6 s on 4 vCPUs (AMD EPYC).", "The learned potential PET-OMAD, relaxation, and quasi-harmonic phonons in supercells (2-atom unit cell): 31 s on 4 vCPUs (AMD EPYC).", "Our DFT code, r²SCAN single point with band energies, 7 runs (2 atoms, 7×7×7 k-mesh, bands at 49 k-points): 1 s each on 4 vCPUs (AMD EPYC), summing to 7 s.", "The learned potential PET-MAD, relaxation, and quasi-harmonic phonons in supercells (2-atom unit cell): 48 s on 4 vCPUs (AMD EPYC)."]}}